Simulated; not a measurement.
{"formula": "Cu3In2GaSe6", "space_group": "C2", "property": "point defect", "of": {"defect": "interstitial H"}, "method": {"name": "r²SCAN supercell at one k-point, searched from several starting structures in PBEsol, corrected for its size, and set against HSE06's band edges", "program": "VASP 6.6.1, with our DFT code for the band edges and the permittivity, and pydefect 0.10.1 for the correction", "known_error": "Hydrogen's levels were 0.07 eV from measured ones on average in eight semiconductors; formation energies were 0.5 eV off for Schottky and Frenkel pairs, nearly all in halides, and a like calculation of neutral oxygen vacancies was 0.8 eV off."}, "notes": ["H₂ is taken as no richer than at 1000 K and 1 bar, and all else is at 0 K.", "The remaining notes are on the crystal's structure and ground state.", "r²SCAN puts Cu's and Ag's filled d levels too high, so such a compound's gap is typically 0.6 to 1.1 eV too narrow, and can close."], "caution": "Some of these results are doubtful; see the notes after them.", "values": {"host_band_gap_eV": 0.95, "stable_charges": [1, -1], "further_charges_may_be_stable": true, "transition_levels": [{"charges": "+1/-1", "above_valence_band_eV": 0.91, "below_conduction_band_eV": 0.04}], "formation_energy_with_fermi_level_at_valence_band_top_eV": {"+1": 1.1, "-1": 2.91}, "formation_energy_with_fermi_level_in_mid_gap_eV": 1.57, "growth_for_these_energies": {"favours_the_defect": "most", "chemical_potentials_from_elements_at_0_K_eV": {"H": -0.71}, "in_equilibrium_with": ["H₂ gas at 1000 K and 1 bar"]}}, "structure": {"cell": {"a": 8.107, "b": 11.491, "c": 12.828, "beta": 108.41}, "sites": [["Cu", "2a", 0, 0, 0], ["Cu", "2b", 0, 0.2508, 0.5], ["Cu", "4c", 0.1661, 0.502, 0.3288], ["Cu", "4c", 0.1717, 0.7517, 0.8412], ["In", "2a", 0, 0.501, 0], ["In", "2b", 0, 0.7516, 0.5], ["In", "4c", 0.1656, 1.0014, 0.3295], ["Ga", "4c", 0.1659, 0.2509, 0.8318], ["Se", "4c", 0.0745, 0.6287, 0.6802], ["Se", "4c", 0.0765, 0.8686, 0.1552], ["Se", "4c", 0.089, 0.3692, 0.1752], ["Se", "4c", 0.0968, 0.1321, 0.6652], ["Se", "4c", 0.2306, 0.3798, 0.4897], ["Se", "4c", 0.2326, 0.1303, -0.0034]], "relaxed_in": "r²SCAN", "starting_structure": "a calculated one from the Materials Project"}, "ground_state": {"method": "r²SCAN", "program": "our DFT code", "energy_above_hull_meV_per_atom": 4, "magnetic_order": "none"}, "notes_on_the_results": {"notes": ["Charges from +1 to −1 were calculated, in a supercell of 72 atoms whose images lie 11.5 Å apart. There, at one mean-value k-point, away from Γ, VASP relaxed twelve defect structures with PBEsol, and then, with r²SCAN, the best at each charge that the defect held. A relaxation stops, often at its first step in the second functional, once it is predicted to gain under 4 meV more in the first or 8 meV in the second, and that gain is counted. One that runs out of steps may have up to 50 meV left. The size correction (after Kumagai and Oba) uses a static permittivity of 11.7 to 12.3 by axis, from our DFT code's perturbation theory with r²SCAN. That functional gives this crystal a direct gap of only 0.20 eV, so the permittivity is a rough one, from a coarse k-mesh that avoids the points of high symmetry.", "Aligned by the mean electrostatic potential, HSE06's valence-band top lies 0.58 eV below r²SCAN's, and its conduction-band bottom 0.17 eV above r²SCAN's, whose gap is 0.20 eV with the supercell's settings. Unless it is said below, a deep level stays put while those edges move, so its depth changes by that edge's shift.", "The level (+1/−1) takes more than one electron at once, but there the charge 0 lies 0.04 eV higher by a hydrogen-like estimate, so near that a negative U isn't shown.", "At a charge of +1, it has 1 Se at 1.56 Å and 1 Cu at 1.82 Å. At a charge of −1, it has 1 Ga at 1.65 Å and 1 In at 2.18 Å.", "The level (+1/−1) lies so near the conduction-band bottom that the charge −1 may not be stable. Only its likeliest places were calculated, so a lower one may have been missed. Only the nearest neighbours are listed, so longer bonds may be left out."]}, "run_times": {"this_property": ["Our DFT code, r²SCAN single point (24 atoms, 18 k-points): 31 s on 4 vCPUs (AMD EPYC).", "Our DFT code, HSE06 single point, 2 runs (24 atoms, 30 k-points): 5.0 to 5.2 min each on 32 vCPUs (AMD EPYC).", "Our DFT code, HSE06 single point with band energies (24 atoms, 30 k-points, bands at 5 k-points): 8.4 min on 32 vCPUs (AMD EPYC).", "Our DFT code, r²SCAN single point with band energies (24 atoms, 45 k-points, bands at 4 k-points): 22 s on 16 vCPUs (AMD EPYC).", "Our DFT code, r²SCAN DFPT permittivity and Born charges with their ground state (24 atoms, 18 k-points): 20 min on 16 vCPUs (AMD EPYC).", "Our DFT code, r²SCAN DFPT Γ-point phonons with their ground state (24 atoms, 18 k-points): 3.8 min on 16 vCPUs (AMD EPYC).", "pydefect, finite-size charge corrections, 12 runs: 3 to 4 s each on 4 vCPUs (AMD EPYC), summing to 38 s.", "Its runs, timed or not, include those on the perfect crystal, and any on an element, but not those behind its hull of competing phases."]}}